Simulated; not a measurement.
{"material": "amorphous Al₀.₅Ti₀.₅O₁.₀₇N₀.₄₆ on GaN", "family": "amorphous insulators on GaN and silicon carbide", "design": {"channel": "GaN", "host": "Ti", "guest": "Al", "share": 0.5, "nitrogen": 0.3}, "what": "one periodic stack of amorphous Al₀.₅Ti₀.₅O₁.₀₇N₀.₄₆ and GaN(0001), with two interfaces", "formula": "Al25Ga120Ti25H18N145O59", "method": "Quenched from the melt with the learned potential PET-MAD, and partly relaxed in r²SCAN with the channel's inner planes held. The barriers use this stack's line-up, HSE06 edges for the channel, and dielectric-dependent PBE0 edges for the vibrating glass. The channel is two mirrored halves, whose backs are capped with hydrogen and face each other across a gap.", "check_against_measurements": {"summary": "Barriers for holes were compared with 18 photoemission values from three groups, mostly of simple oxides on GaN. A change of insulator within one group's values was 0.63 eV off, against 1.03 eV for predicting no change, but among the metal oxides alone it was hardly better than predicting no change. Barriers for electrons failed the same check (1.6 eV off, no better than no change), and oxynitrides, the interface's own dipole and the other properties are unchecked.", "properties": {"barrier for holes": {"bar": "missed, with an error in a change of 0.63 eV, where 0.5 was allowed and predicting no change gives 1.03", "least_change_taken_as_resolved": "0.65 eV"}}, "failed": {"barrier for electrons": "an error in a change of 1.63 eV, against a bar of 0.50 and 1.60 for predicting no change"}}, "known_limit": "Against 12 measured cases on GaN and SiC, ten of this method's conduction edges were within about 0.8 eV, as often high as low. MgO's was about 3 eV too low, and that of an oxide of Al and Ti 1.5 eV too high. So a change in the barrier for electrons between insulators was no better than predicting none.", "caveats": ["By our own rule, a cell is partly crystallised if its cations' strongest Bragg peak is over half a perfect crystal's. Glassy ones have 0.15 to 0.4 of it, and some lie between.", "The hybrid's gaps of these glasses can miss those of real films by about 2 eV either way. Silica's is 9.9 eV against a measured 8.9 (Afanas'ev and Stesmans, 2000), and MgO's barriers on GaN are 2.3 eV for holes and 0.1 for electrons, against a measured 1.2 and 2.8 (Supardan and colleagues, 2019)."], "why_null": "On GaN, this method put the conduction edge about 3 eV too low for MgO, and 1.5 eV too high for an oxide of Al and Ti, so it gives no barrier for electrons for insulators like those.", "against_photoemission": "This very pair wasn't compared. In the check's Al₀.₆₄Ti₀.₃₆O₁.₆₈ on GaN, the insulator's conduction edge over the channel's valence edge is 1.55 eV above one group's measured value, and the barrier for holes is 0.66 eV above one group's measured value. Nitrogen moves the valence edge, and this design may miss by another amount.", "quench_ps": 13.8, "partly_crystallised": false, "strongest_bragg_peak_of_the_cations": 0.166, "barriers_ev": {"electrons": null, "holes": 0.548}, "r2scan_gap_at_one_k_point_ev": 1.662, "largest_force_left_ev_angstrom": 0.063, "structure_from_learned_potential": {"lattice_angstrom": [[9.567, 5.524, 0.0], [-9.567, 5.524, 0.0], [0.0, 0.0, 45.928]], "sites_fractional": [["Ga", 0.0027, 0.5017, 0.6103], ["Ga", 0.1763, 0.8393, 0.6136], ["Ga", 0.004, 0.0028, 0.6126], ["Ga", 0.1686, 0.3343, 0.6096], ["Ga", 0.3357, 0.6675, 0.6096], ["Ga", 0.3364, 0.1694, 0.6104], ["Ga", 0.5022, 0.5013, 0.6094], ["Ga", 0.6715, 0.8369, 0.6134], ["Ga", 0.5064, 0.003, 0.6099], ["Ga", 0.6693, 0.3356, 0.6101], ["Ga", 0.8333, 0.6689, 0.6116], ["Ga", 0.8384, 0.1684, 0.6103], ["N", 0.1694, 0.671, 0.5977], ["N", 0.3389, 0.0033, 0.597], ["N", 0.1677, 0.1676, 0.5964], ["N", 0.3346, 0.5001, 0.5962], ["N", 0.5041, 0.8343, 0.5969], ["N", 0.5033, 0.3347, 0.5963], ["N", 0.6686, 0.6702, 0.5969], ["N", 0.8366, 0.0, 0.597], ["N", 0.6718, 0.1706, 0.5967], ["N", 0.8369, 0.5042, 0.5973], ["N", 0.0052, 0.8339, 0.5989], ["N", 0.0033, 0.3359, 0.5962], ["Ga", 0.1669, 0.6679, 0.5547], ["Ga", 0.3337, 0.0001, 0.5546], ["Ga", 0.1662, 0.1662, 0.5543], ["Ga", 0.3334, 0.4997, 0.5539], ["Ga", 0.5014, 0.8335, 0.5545], ["Ga", 0.5002, 0.3332, 0.5541], ["Ga", 0.6673, 0.668, 0.5546], ["Ga", 0.8336, 0.9993, 0.5548], ["Ga", 0.6674, 0.1672, 0.5542], ["Ga", 0.8339, 0.501, 0.5545], ["Ga", 0.0011, 0.8336, 0.5555], ["Ga", 0.0003, 0.3334, 0.5541], ["N", 0.0, 0.5, 0.5404], ["N", 0.1667, 0.8333, 0.5404], ["N", 0.0, 0.0, 0.5404], ["N", 0.1667, 0.3333, 0.5404], ["N", 0.3333, 0.6667, 0.5404], ["N", 0.3333, 0.1667, 0.5404], ["N", 0.5, 0.5, 0.5404], ["N", 0.6667, 0.8333, 0.5404], ["N", 0.5, 0.0, 0.5404], ["N", 0.6667, 0.3333, 0.5404], ["N", 0.8333, 0.6667, 0.5404], ["N", 0.8333, 0.1667, 0.5404], ["Ga", 0.0, 0.5, 0.4978], ["Ga", 0.1667, 0.8333, 0.4978], ["Ga", 0.0, 0.0, 0.4978], ["Ga", 0.1667, 0.3333, 0.4978], ["Ga", 0.3333, 0.6667, 0.4978], ["Ga", 0.3333, 0.1667, 0.4978], ["Ga", 0.5, 0.5, 0.4978], ["Ga", 0.6667, 0.8333, 0.4978], ["Ga", 0.5, 0.0, 0.4978], ["Ga", 0.6667, 0.3333, 0.4978], ["Ga", 0.8333, 0.6667, 0.4978], ["Ga", 0.8333, 0.1667, 0.4978], ["N", 0.1667, 0.6667, 0.4839], ["N", 0.3333, 1.0, 0.4839], ["N", 0.1667, 0.1667, 0.4839], ["N", 0.3333, 0.5, 0.4839], ["N", 0.5, 0.8333, 0.4839], ["N", 0.5, 0.3333, 0.4839], ["N", 0.6667, 0.6667, 0.4839], ["N", 0.8333, 1.0, 0.4839], ["N", 0.6667, 0.1667, 0.4839], ["N", 0.8333, 0.5, 0.4839], ["N", 0.0, 0.8333, 0.4839], ["N", 1.0, 0.3333, 0.4839], ["Ga", 0.1667, 0.6667, 0.4413], ["Ga", 0.3333, 1.0, 0.4413], ["Ga", 0.1667, 0.1667, 0.4413], ["Ga", 0.3333, 0.5, 0.4413], ["Ga", 0.5, 0.8333, 0.4413], ["Ga", 0.5, 0.3333, 0.4413], ["Ga", 0.6667, 0.6667, 0.4413], ["Ga", 0.8333, 1.0, 0.4413], ["Ga", 0.6667, 0.1667, 0.4413], ["Ga", 0.8333, 0.5, 0.4413], ["Ga", 0.0, 0.8333, 0.4413], ["Ga", 1.0, 0.3333, 0.4413], ["N", 0.0, 0.5, 0.4273], ["N", 0.1667, 0.8333, 0.4273], ["N", 0.0, 0.0, 0.4273], ["N", 0.1667, 0.3333, 0.4273], ["N", 0.3333, 0.6667, 0.4273], ["N", 0.3333, 0.1667, 0.4273], ["N", 0.5, 0.5, 0.4273], ["N", 0.6667, 0.8333, 0.4273], ["N", 0.5, 0.0, 0.4273], ["N", 0.6667, 0.3333, 0.4273], ["N", 0.8333, 0.6667, 0.4273], ["N", 0.8333, 0.1667, 0.4273], ["Ga", 0.0, 0.5, 0.3847], ["Ga", 0.1667, 0.8333, 0.3847], ["Ga", 0.0, 0.0, 0.3847], ["Ga", 0.1667, 0.3333, 0.3847], ["Ga", 0.3333, 0.6667, 0.3847], ["Ga", 0.3333, 0.1667, 0.3847], ["Ga", 0.5, 0.5, 0.3847], ["Ga", 0.6667, 0.8333, 0.3847], ["Ga", 0.5, 0.0, 0.3847], ["Ga", 0.6667, 0.3333, 0.3847], ["Ga", 0.8333, 0.6667, 0.3847], ["Ga", 0.8333, 0.1667, 0.3847], ["N", 0.1667, 0.6667, 0.3708], ["N", 0.3333, 1.0, 0.3708], ["N", 0.1667, 0.1667, 0.3708], ["N", 0.3333, 0.5, 0.3708], ["N", 0.5, 0.8333, 0.3708], ["N", 0.5, 0.3333, 0.3708], ["N", 0.6667, 0.6667, 0.3708], ["N", 0.8333, 1.0, 0.3708], ["N", 0.6667, 0.1667, 0.3708], ["N", 0.8333, 0.5, 0.3708], ["N", 0.0, 0.8333, 0.3708], ["N", 1.0, 0.3333, 0.3708], ["H", 0.3333, 1.0, 0.3486], ["H", 0.1667, 0.1667, 0.3486], ["H", 0.3333, 0.5, 0.3486], ["H", 0.5, 0.8333, 0.3486], ["H", 0.6667, 0.6667, 0.3486], ["H", 0.6667, 0.1667, 0.3486], ["H", 0.8333, 0.5, 0.3486], ["H", 0.0, 0.8333, 0.3486], ["H", 1.0, 0.3333, 0.3486], ["Ga", 0.9914, 0.4939, 0.998], ["Ga", 0.1553, 0.8254, 0.9992], ["Ga", 0.0086, 0.0092, 0.9965], ["Ga", 0.1729, 0.3435, 0.0015], ["Ga", 0.3327, 0.6696, 0.9994], ["Ga", 0.3322, 0.1605, 0.9989], ["Ga", 0.5008, 0.4992, 0.0034], ["Ga", 0.673, 0.8319, 0.0007], ["Ga", 0.5035, 0.0003, 0.0004], ["Ga", 0.6648, 0.3318, 0.0024], ["Ga", 0.8284, 0.6658, 0.0046], ["Ga", 0.8346, 0.1631, 0.9997], ["N", 0.1606, 0.6623, 0.0127], ["N", 0.3287, 0.9917, 0.013], ["N", 0.1725, 0.1724, 0.0131], ["N", 0.3379, 0.5087, 0.0154], ["N", 0.5036, 0.8332, 0.0128], ["N", 0.4948, 0.3275, 0.0146], ["N", 0.6637, 0.6659, 0.0167], ["N", 0.8388, 0.9984, 0.0141], ["N", 0.6677, 0.1654, 0.0147], ["N", 0.8319, 0.4973, 0.0151], ["N", 0.9982, 0.838, 0.0139], ["N", 0.0002, 0.3348, 0.014], ["Ga", 0.1654, 0.6658, 0.0559], ["Ga", 0.3325, 0.9987, 0.0561], ["Ga", 0.1671, 0.1668, 0.056], ["Ga", 0.3337, 0.5014, 0.0573], ["Ga", 0.5006, 0.833, 0.0561], ["Ga", 0.4987, 0.3318, 0.057], ["Ga", 0.6661, 0.6671, 0.0581], ["Ga", 0.835, 0.0, 0.0561], ["Ga", 0.6674, 0.1661, 0.0568], ["Ga", 0.834, 0.4991, 0.0573], ["Ga", 0.0008, 0.8357, 0.0565], ["Ga", 0.9996, 0.3337, 0.0562], ["N", 0.0, 0.5, 0.0705], ["N", 0.1667, 0.8333, 0.0705], ["N", 0.0, 0.0, 0.0705], ["N", 0.1667, 0.3333, 0.0705], ["N", 0.3333, 0.6667, 0.0705], ["N", 0.3333, 0.1667, 0.0705], ["N", 0.5, 0.5, 0.0705], ["N", 0.6667, 0.8333, 0.0705], ["N", 0.5, 0.0, 0.0705], ["N", 0.6667, 0.3333, 0.0705], ["N", 0.8333, 0.6667, 0.0705], ["N", 0.8333, 0.1667, 0.0705], ["Ga", 0.0, 0.5, 0.1131], ["Ga", 0.1667, 0.8333, 0.1131], ["Ga", 0.0, 0.0, 0.1131], ["Ga", 0.1667, 0.3333, 0.1131], ["Ga", 0.3333, 0.6667, 0.1131], ["Ga", 0.3333, 0.1667, 0.1131], ["Ga", 0.5, 0.5, 0.1131], ["Ga", 0.6667, 0.8333, 0.1131], ["Ga", 0.5, 0.0, 0.1131], ["Ga", 0.6667, 0.3333, 0.1131], ["Ga", 0.8333, 0.6667, 0.1131], ["Ga", 0.8333, 0.1667, 0.1131], ["N", 0.1667, 0.6667, 0.127], ["N", 0.3333, 1.0, 0.127], ["N", 0.1667, 0.1667, 0.127], ["N", 0.3333, 0.5, 0.127], ["N", 0.5, 0.8333, 0.127], ["N", 0.5, 0.3333, 0.127], ["N", 0.6667, 0.6667, 0.127], ["N", 0.8333, 1.0, 0.127], ["N", 0.6667, 0.1667, 0.127], ["N", 0.8333, 0.5, 0.127], ["N", 0.0, 0.8333, 0.127], ["N", 1.0, 0.3333, 0.127], ["Ga", 0.1667, 0.6667, 0.1696], ["Ga", 0.3333, 1.0, 0.1696], ["Ga", 0.1667, 0.1667, 0.1696], ["Ga", 0.3333, 0.5, 0.1696], ["Ga", 0.5, 0.8333, 0.1696], ["Ga", 0.5, 0.3333, 0.1696], ["Ga", 0.6667, 0.6667, 0.1696], ["Ga", 0.8333, 1.0, 0.1696], ["Ga", 0.6667, 0.1667, 0.1696], ["Ga", 0.8333, 0.5, 0.1696], ["Ga", 0.0, 0.8333, 0.1696], ["Ga", 1.0, 0.3333, 0.1696], ["N", 0.0, 0.5, 0.1836], ["N", 0.1667, 0.8333, 0.1836], ["N", 0.0, 0.0, 0.1836], ["N", 0.1667, 0.3333, 0.1836], ["N", 0.3333, 0.6667, 0.1836], ["N", 0.3333, 0.1667, 0.1836], ["N", 0.5, 0.5, 0.1836], ["N", 0.6667, 0.8333, 0.1836], ["N", 0.5, 0.0, 0.1836], ["N", 0.6667, 0.3333, 0.1836], ["N", 0.8333, 0.6667, 0.1836], ["N", 0.8333, 0.1667, 0.1836], ["Ga", 0.0, 0.5, 0.2262], ["Ga", 0.1667, 0.8333, 0.2262], ["Ga", 0.0, 0.0, 0.2262], ["Ga", 0.1667, 0.3333, 0.2262], ["Ga", 0.3333, 0.6667, 0.2262], ["Ga", 0.3333, 0.1667, 0.2262], ["Ga", 0.5, 0.5, 0.2262], ["Ga", 0.6667, 0.8333, 0.2262], ["Ga", 0.5, 0.0, 0.2262], ["Ga", 0.6667, 0.3333, 0.2262], ["Ga", 0.8333, 0.6667, 0.2262], ["Ga", 0.8333, 0.1667, 0.2262], ["N", 0.1667, 0.6667, 0.2401], ["N", 0.3333, 1.0, 0.2401], ["N", 0.1667, 0.1667, 0.2401], ["N", 0.3333, 0.5, 0.2401], ["N", 0.5, 0.8333, 0.2401], ["N", 0.5, 0.3333, 0.2401], ["N", 0.6667, 0.6667, 0.2401], ["N", 0.8333, 1.0, 0.2401], ["N", 0.6667, 0.1667, 0.2401], ["N", 0.8333, 0.5, 0.2401], ["N", 0.0, 0.8333, 0.2401], ["N", 1.0, 0.3333, 0.2401], ["H", 0.3333, 1.0, 0.2623], ["H", 0.1667, 0.1667, 0.2623], ["H", 0.3333, 0.5, 0.2623], ["H", 0.5, 0.8333, 0.2623], ["H", 0.6667, 0.6667, 0.2623], ["H", 0.6667, 0.1667, 0.2623], ["H", 0.8333, 0.5, 0.2623], ["H", 0.0, 0.8333, 0.2623], ["H", 1.0, 0.3333, 0.2623], ["Ti", 0.6164, 0.2022, 0.8802], ["Ti", 0.823, 0.316, 0.6779], ["Al", 0.7101, 0.7422, 0.8422], ["O", 0.5195, 0.6045, 0.9164], ["N", 0.4702, 0.8308, 0.6959], ["O", 0.9642, 0.8108, 0.697], ["O", 0.1308, 0.0549, 0.828], ["O", 0.1098, 0.4393, 0.757], ["O", 0.5249, 0.0014, 0.7471], ["O", 0.5042, 0.9994, 0.9595], ["N", 0.826, 0.9574, 0.9062], ["N", 0.3423, 0.5176, 0.6967], ["N", 0.3438, 0.1508, 0.7529], ["Al", 0.1101, 0.2296, 0.9382], ["Al", 0.2353, 0.2122, 0.738], ["Al", 0.3819, 0.4679, 0.9382], ["Ti", 0.0317, 0.1524, 0.8337], ["N", 0.2068, 0.8699, 0.8388], ["O", 0.6853, 0.361, 0.6506], ["O", 0.0669, 0.5997, 0.8127], ["Ti", 0.9378, 0.6132, 0.7892], ["N", 0.634, 0.2767, 0.7514], ["Ti", 0.4522, 0.8145, 0.7356], ["Ti", 0.3446, 0.0877, 0.8331], ["Ti", 0.1428, 0.4995, 0.9405], ["O", 0.3091, 0.5865, 0.8056], ["O", 0.6533, 0.5613, 0.8496], ["O", 0.7006, 0.1051, 0.7998], ["Al", 0.6814, 0.146, 0.763], ["O", 0.6925, 0.1582, 0.6942], ["O", 0.2729, 0.6963, 0.7512], ["O", 0.5179, 0.5131, 0.9636], ["O", 0.4662, 0.8708, 0.8163], ["O", 0.0475, 0.255, 0.8032], ["Al", 0.6685, 0.6544, 0.9426], ["Ti", 0.1821, 0.0313, 0.6738], ["Ti", 0.3116, 0.5481, 0.7687], ["O", 0.4958, 0.4928, 0.6498], ["O", 0.3291, 0.3975, 0.7516], ["O", 0.3303, 0.651, 0.65], ["O", 0.1156, 0.9508, 0.9012], ["Al", 0.4561, 0.1142, 0.7299], ["N", 0.9679, 0.4919, 0.9538], ["O", 0.7108, 0.823, 0.9604], ["N", 0.5005, 0.6818, 0.7521], ["O", 0.8531, 0.013, 0.6976], ["Ti", 0.6661, 0.4962, 0.6724], ["O", 0.7943, 0.631, 0.9657], ["N", 0.6764, 0.8437, 0.6555], ["O", 0.1659, 0.3372, 0.6516], ["O", 0.3549, 0.0182, 0.6996], ["Al", 0.6674, 0.932, 0.8887], ["Ti", 0.2882, 0.7337, 0.8257], ["O", 0.529, 0.4157, 0.7965], ["N", 0.8868, 0.7889, 0.8582], ["N", 0.3187, 0.7326, 0.8648], ["N", 0.0078, 0.0008, 0.6542], ["O", 0.7925, 0.8814, 0.7524], ["O", 0.0919, 0.8024, 0.9586], ["N", 0.9997, 0.3329, 0.6949], ["O", 0.0131, 0.3733, 0.8543], ["N", 0.9472, 0.5877, 0.7482], ["Ti", 0.9271, 0.4618, 0.8413], ["O", 0.0053, 0.4835, 0.6506], ["O", 0.7989, 0.6663, 0.6524], ["N", 0.8333, 0.6714, 0.913], ["O", 0.6265, 0.6521, 0.6964], ["O", 0.7977, 0.4632, 0.8096], ["Ti", 0.2792, 0.8713, 0.877], ["Ti", 0.5148, 0.1686, 0.9405], ["Ti", 0.3374, 0.3257, 0.8776], ["Ti", 0.4776, 0.523, 0.7203], ["O", 0.3303, 0.1143, 0.9579], ["O", 0.4268, 0.0458, 0.8658], ["Al", 0.4896, 0.2656, 0.7752], ["Ti", 0.9947, 0.1713, 0.6732], ["Ti", 0.5934, 0.3909, 0.8297], ["O", 0.6049, 0.7834, 0.8646], ["O", 0.3756, 0.4953, 0.8688], ["N", 0.7321, 0.3745, 0.8624], ["Al", 0.862, 0.2793, 0.9353], ["O", 0.6301, 0.3043, 0.9628], ["N", 0.0271, 0.3204, 0.9171], ["O", 0.316, 0.6892, 0.9585], ["O", 0.4939, 0.3792, 0.6998], ["O", 0.2209, 0.8739, 0.6538], ["O", 0.9507, 0.7745, 0.7993], ["Al", 0.3777, 0.9136, 0.6737], ["N", 0.7952, 0.4823, 0.699], ["O", 0.1478, 0.2494, 0.8682], ["Al", 0.039, 0.8665, 0.831], ["Ti", 0.1403, 0.4887, 0.6758], ["N", 0.8435, 0.1668, 0.6516], ["Al", 0.8464, 0.8402, 0.6728], ["Al", 0.1006, 0.5736, 0.7384], ["O", 0.4867, 0.1674, 0.8077], ["Al", 0.6798, 0.0124, 0.6703], ["N", 0.3155, 0.1776, 0.6509], ["Al", 0.4364, 0.667, 0.8869], ["Al", 0.8453, 0.9918, 0.9455], ["Al", 0.0147, 0.2632, 0.7667], ["Al", 0.4069, 0.8474, 0.9377], ["O", 0.6874, 0.5732, 0.7524], ["O", 0.8535, 0.0194, 0.8363], ["N", 0.1921, 0.1808, 0.6979], ["N", 0.2095, 0.3961, 0.9615], ["O", 0.525, 0.9978, 0.6502], ["Ti", 0.6552, 0.9735, 0.8252], ["O", 0.8433, 0.1648, 0.7515], ["O", 0.6988, 0.2, 0.9155], ["Ti", 0.3299, 0.3279, 0.673], ["N", 0.0404, 0.041, 0.9536], ["Ti", 0.9258, 0.869, 0.8962], ["Ti", 0.8091, 0.5878, 0.8755], ["Ti", 0.6783, 0.7224, 0.7689], ["Al", 0.1768, 0.9693, 0.9383], ["Al", 0.1262, 0.3929, 0.8832], ["N", 0.8471, 0.147, 0.9602], ["O", 0.6624, 0.0565, 0.8639], ["O", 0.1088, 0.6228, 0.7013], ["Al", 0.8855, 0.0395, 0.735], ["O", 0.2523, 0.5499, 0.9063], ["N", 0.4211, 0.2675, 0.8505], ["Al", 0.9599, 0.6552, 0.7053], ["O", 0.5095, 0.8394, 0.9096], ["O", 0.0582, 0.1471, 0.7492], ["O", 0.2998, 0.9034, 0.9199], ["O", 0.9775, 0.5996, 0.8683], ["O", 0.2857, 0.305, 0.9187], ["Ti", 0.492, 0.6913, 0.6726], ["Al", 0.9345, 0.644, 0.9452], ["O", 0.4974, 0.2369, 0.9055], ["O", 0.6738, 0.7806, 0.8076], ["Al", 0.7486, 0.4591, 0.7384]]}, "structure_after_r2scan": {"lattice_angstrom": [[9.567, 5.524, 0.0], [-9.567, 5.524, 0.0], [0.0, 0.0, 45.928]], "sites_fractional": [["Ga", 0.0015, 0.5014, 0.6103], ["Ga", 0.175, 0.8394, 0.6136], ["Ga", 0.0021, 0.0028, 0.6125], ["Ga", 0.1671, 0.3343, 0.6097], ["Ga", 0.3346, 0.6673, 0.6094], ["Ga", 0.3342, 0.1692, 0.6104], ["Ga", 0.5008, 0.5004, 0.6092], ["Ga", 0.6688, 0.8361, 0.6133], ["Ga", 0.5048, 0.0027, 0.61], ["Ga", 0.6682, 0.3355, 0.6098], ["Ga", 0.8319, 0.6687, 0.6115], ["Ga", 0.8374, 0.1684, 0.6099], ["N", 0.1682, 0.6708, 0.5977], ["N", 0.3377, 0.0034, 0.5971], ["N", 0.1661, 0.1679, 0.5963], ["N", 0.3334, 0.4998, 0.5962], ["N", 0.5023, 0.8343, 0.5968], ["N", 0.5019, 0.3339, 0.5962], ["N", 0.6671, 0.6697, 0.5968], ["N", 0.8348, 0.9995, 0.5968], ["N", 0.6702, 0.1703, 0.5967], ["N", 0.8359, 0.5043, 0.5972], ["N", 0.0042, 0.834, 0.599], ["N", 0.0027, 0.3364, 0.5961], ["Ga", 0.1668, 0.668, 0.5548], ["Ga", 0.3337, 0.0002, 0.5547], ["Ga", 0.1659, 0.1664, 0.5543], ["Ga", 0.3332, 0.4997, 0.554], ["Ga", 0.5013, 0.8336, 0.5546], ["Ga", 0.5, 0.333, 0.5541], ["Ga", 0.667, 0.668, 0.5546], ["Ga", 0.8334, 0.9992, 0.5548], ["Ga", 0.6671, 0.1671, 0.5543], ["Ga", 0.8338, 0.5012, 0.5545], ["Ga", 0.001, 0.8336, 0.5556], ["Ga", 0.0004, 0.3335, 0.554], ["N", 0.0, 0.5, 0.5404], ["N", 0.1667, 0.8333, 0.5404], ["N", 0.0, 0.0, 0.5404], ["N", 0.1667, 0.3333, 0.5404], ["N", 0.3333, 0.6667, 0.5404], ["N", 0.3333, 0.1667, 0.5404], ["N", 0.5, 0.5, 0.5404], ["N", 0.6667, 0.8333, 0.5404], ["N", 0.5, 0.0, 0.5404], ["N", 0.6667, 0.3333, 0.5404], ["N", 0.8333, 0.6667, 0.5404], ["N", 0.8333, 0.1667, 0.5404], ["Ga", 0.0, 0.5, 0.4978], ["Ga", 0.1667, 0.8333, 0.4978], ["Ga", 0.0, 0.0, 0.4978], ["Ga", 0.1667, 0.3333, 0.4978], ["Ga", 0.3333, 0.6667, 0.4978], ["Ga", 0.3333, 0.1667, 0.4978], ["Ga", 0.5, 0.5, 0.4978], ["Ga", 0.6667, 0.8333, 0.4978], ["Ga", 0.5, 0.0, 0.4978], ["Ga", 0.6667, 0.3333, 0.4978], ["Ga", 0.8333, 0.6667, 0.4978], ["Ga", 0.8333, 0.1667, 0.4978], ["N", 0.1667, 0.6667, 0.4839], ["N", 0.3333, 1.0, 0.4839], ["N", 0.1667, 0.1667, 0.4839], ["N", 0.3333, 0.5, 0.4839], ["N", 0.5, 0.8333, 0.4839], ["N", 0.5, 0.3333, 0.4839], ["N", 0.6667, 0.6667, 0.4839], ["N", 0.8333, 1.0, 0.4839], ["N", 0.6667, 0.1667, 0.4839], ["N", 0.8333, 0.5, 0.4839], ["N", 0.0, 0.8333, 0.4839], ["N", 1.0, 0.3333, 0.4839], ["Ga", 0.1667, 0.6667, 0.4413], ["Ga", 0.3333, 1.0, 0.4413], ["Ga", 0.1667, 0.1667, 0.4413], ["Ga", 0.3333, 0.5, 0.4413], ["Ga", 0.5, 0.8333, 0.4413], ["Ga", 0.5, 0.3333, 0.4413], ["Ga", 0.6667, 0.6667, 0.4413], ["Ga", 0.8333, 1.0, 0.4413], ["Ga", 0.6667, 0.1667, 0.4413], ["Ga", 0.8333, 0.5, 0.4413], ["Ga", 0.0, 0.8333, 0.4413], ["Ga", 1.0, 0.3333, 0.4413], ["N", 0.0, 0.5, 0.4273], ["N", 0.1667, 0.8333, 0.4273], ["N", 0.0, 0.0, 0.4273], ["N", 0.1667, 0.3333, 0.4273], ["N", 0.3333, 0.6667, 0.4273], ["N", 0.3333, 0.1667, 0.4273], ["N", 0.5, 0.5, 0.4273], ["N", 0.6667, 0.8333, 0.4273], ["N", 0.5, 0.0, 0.4273], ["N", 0.6667, 0.3333, 0.4273], ["N", 0.8333, 0.6667, 0.4273], ["N", 0.8333, 0.1667, 0.4273], ["Ga", 0.0, 0.5, 0.3847], ["Ga", 0.1667, 0.8333, 0.3847], ["Ga", 0.0, 0.0, 0.3847], ["Ga", 0.1667, 0.3333, 0.3847], ["Ga", 0.3333, 0.6667, 0.3847], ["Ga", 0.3333, 0.1667, 0.3847], ["Ga", 0.5, 0.5, 0.3847], ["Ga", 0.6667, 0.8333, 0.3847], ["Ga", 0.5, 0.0, 0.3847], ["Ga", 0.6667, 0.3333, 0.3847], ["Ga", 0.8333, 0.6667, 0.3847], ["Ga", 0.8333, 0.1667, 0.3847], ["N", 0.1667, 0.6667, 0.3708], ["N", 0.3333, 1.0, 0.3708], ["N", 0.1667, 0.1667, 0.3708], ["N", 0.3333, 0.5, 0.3708], ["N", 0.5, 0.8333, 0.3708], ["N", 0.5, 0.3333, 0.3708], ["N", 0.6667, 0.6667, 0.3708], ["N", 0.8333, 1.0, 0.3708], ["N", 0.6667, 0.1667, 0.3708], ["N", 0.8333, 0.5, 0.3708], ["N", 0.0, 0.8333, 0.3708], ["N", 1.0, 0.3333, 0.3708], ["H", 0.3333, 1.0, 0.3486], ["H", 0.1667, 0.1667, 0.3486], ["H", 0.3333, 0.5, 0.3486], ["H", 0.5, 0.8333, 0.3486], ["H", 0.6667, 0.6667, 0.3486], ["H", 0.6667, 0.1667, 0.3486], ["H", 0.8333, 0.5, 0.3486], ["H", 0.0, 0.8333, 0.3486], ["H", 1.0, 0.3333, 0.3486], ["Ga", 0.9886, 0.4927, 0.9979], ["Ga", 0.1532, 0.8234, 0.9988], ["Ga", 0.0067, 0.0071, 0.9959], ["Ga", 0.1722, 0.3433, 0.0009], ["Ga", 0.3306, 0.6689, 0.9998], ["Ga", 0.3298, 0.1584, 0.9989], ["Ga", 0.4996, 0.4977, 0.0033], ["Ga", 0.6702, 0.8299, 0.0004], ["Ga", 0.5016, 0.9986, 0.0004], ["Ga", 0.6624, 0.3302, 0.0017], ["Ga", 0.8266, 0.6649, 0.0043], ["Ga", 0.8353, 0.1626, 0.9988], ["N", 0.1581, 0.661, 0.0129], ["N", 0.3271, 0.9899, 0.0129], ["N", 0.1701, 0.171, 0.0128], ["N", 0.3373, 0.5079, 0.0153], ["N", 0.502, 0.8322, 0.013], ["N", 0.493, 0.3257, 0.0145], ["N", 0.662, 0.6648, 0.0165], ["N", 0.8368, 0.9968, 0.0136], ["N", 0.6675, 0.1643, 0.014], ["N", 0.8293, 0.496, 0.0149], ["N", 0.9971, 0.8367, 0.0137], ["N", 0.9994, 0.3344, 0.0137], ["Ga", 0.1648, 0.6657, 0.0559], ["Ga", 0.3322, 0.9984, 0.056], ["Ga", 0.1668, 0.1668, 0.0558], ["Ga", 0.3335, 0.5013, 0.0572], ["Ga", 0.5005, 0.833, 0.0562], ["Ga", 0.4986, 0.3316, 0.0569], ["Ga", 0.6659, 0.6671, 0.058], ["Ga", 0.8348, 0.9999, 0.0559], ["Ga", 0.6675, 0.1661, 0.0564], ["Ga", 0.8336, 0.4989, 0.0571], ["Ga", 0.0006, 0.8356, 0.0563], ["Ga", 0.9995, 0.3337, 0.0561], ["N", 0.0, 0.5, 0.0705], ["N", 0.1667, 0.8333, 0.0705], ["N", 0.0, 0.0, 0.0705], ["N", 0.1667, 0.3333, 0.0705], ["N", 0.3333, 0.6667, 0.0705], ["N", 0.3333, 0.1667, 0.0705], ["N", 0.5, 0.5, 0.0705], ["N", 0.6667, 0.8333, 0.0705], ["N", 0.5, 0.0, 0.0705], ["N", 0.6667, 0.3333, 0.0705], ["N", 0.8333, 0.6667, 0.0705], ["N", 0.8333, 0.1667, 0.0705], ["Ga", 0.0, 0.5, 0.1131], ["Ga", 0.1667, 0.8333, 0.1131], ["Ga", 0.0, 0.0, 0.1131], ["Ga", 0.1667, 0.3333, 0.1131], ["Ga", 0.3333, 0.6667, 0.1131], ["Ga", 0.3333, 0.1667, 0.1131], ["Ga", 0.5, 0.5, 0.1131], ["Ga", 0.6667, 0.8333, 0.1131], ["Ga", 0.5, 0.0, 0.1131], ["Ga", 0.6667, 0.3333, 0.1131], ["Ga", 0.8333, 0.6667, 0.1131], ["Ga", 0.8333, 0.1667, 0.1131], ["N", 0.1667, 0.6667, 0.127], ["N", 0.3333, 1.0, 0.127], ["N", 0.1667, 0.1667, 0.127], ["N", 0.3333, 0.5, 0.127], ["N", 0.5, 0.8333, 0.127], ["N", 0.5, 0.3333, 0.127], ["N", 0.6667, 0.6667, 0.127], ["N", 0.8333, 1.0, 0.127], ["N", 0.6667, 0.1667, 0.127], ["N", 0.8333, 0.5, 0.127], ["N", 0.0, 0.8333, 0.127], ["N", 1.0, 0.3333, 0.127], ["Ga", 0.1667, 0.6667, 0.1696], ["Ga", 0.3333, 1.0, 0.1696], ["Ga", 0.1667, 0.1667, 0.1696], ["Ga", 0.3333, 0.5, 0.1696], ["Ga", 0.5, 0.8333, 0.1696], ["Ga", 0.5, 0.3333, 0.1696], ["Ga", 0.6667, 0.6667, 0.1696], ["Ga", 0.8333, 1.0, 0.1696], ["Ga", 0.6667, 0.1667, 0.1696], ["Ga", 0.8333, 0.5, 0.1696], ["Ga", 0.0, 0.8333, 0.1696], ["Ga", 1.0, 0.3333, 0.1696], ["N", 0.0, 0.5, 0.1836], ["N", 0.1667, 0.8333, 0.1836], ["N", 0.0, 0.0, 0.1836], ["N", 0.1667, 0.3333, 0.1836], ["N", 0.3333, 0.6667, 0.1836], ["N", 0.3333, 0.1667, 0.1836], ["N", 0.5, 0.5, 0.1836], ["N", 0.6667, 0.8333, 0.1836], ["N", 0.5, 0.0, 0.1836], ["N", 0.6667, 0.3333, 0.1836], ["N", 0.8333, 0.6667, 0.1836], ["N", 0.8333, 0.1667, 0.1836], ["Ga", 0.0, 0.5, 0.2262], ["Ga", 0.1667, 0.8333, 0.2262], ["Ga", 0.0, 0.0, 0.2262], ["Ga", 0.1667, 0.3333, 0.2262], ["Ga", 0.3333, 0.6667, 0.2262], ["Ga", 0.3333, 0.1667, 0.2262], ["Ga", 0.5, 0.5, 0.2262], ["Ga", 0.6667, 0.8333, 0.2262], ["Ga", 0.5, 0.0, 0.2262], ["Ga", 0.6667, 0.3333, 0.2262], ["Ga", 0.8333, 0.6667, 0.2262], ["Ga", 0.8333, 0.1667, 0.2262], ["N", 0.1667, 0.6667, 0.2401], ["N", 0.3333, 1.0, 0.2401], ["N", 0.1667, 0.1667, 0.2401], ["N", 0.3333, 0.5, 0.2401], ["N", 0.5, 0.8333, 0.2401], ["N", 0.5, 0.3333, 0.2401], ["N", 0.6667, 0.6667, 0.2401], ["N", 0.8333, 1.0, 0.2401], ["N", 0.6667, 0.1667, 0.2401], ["N", 0.8333, 0.5, 0.2401], ["N", 0.0, 0.8333, 0.2401], ["N", 1.0, 0.3333, 0.2401], ["H", 0.3333, 1.0, 0.2623], ["H", 0.1667, 0.1667, 0.2623], ["H", 0.3333, 0.5, 0.2623], ["H", 0.5, 0.8333, 0.2623], ["H", 0.6667, 0.6667, 0.2623], ["H", 0.6667, 0.1667, 0.2623], ["H", 0.8333, 0.5, 0.2623], ["H", 0.0, 0.8333, 0.2623], ["H", 1.0, 0.3333, 0.2623], ["Ti", 0.6107, 0.1937, 0.8803], ["Ti", 0.8198, 0.3193, 0.678], ["Al", 0.6904, 0.7319, 0.8422], ["O", 0.4988, 0.59, 0.916], ["N", 0.4609, 0.8299, 0.6962], ["O", 0.9562, 0.8091, 0.6967], ["O", 0.1139, 0.0459, 0.8273], ["O", 0.0979, 0.4364, 0.7571], ["O", 0.5151, 0.0004, 0.7473], ["O", 0.5012, 0.9949, 0.9595], ["N", 0.8145, 0.9496, 0.9057], ["N", 0.3361, 0.5177, 0.6966], ["N", 0.3323, 0.1478, 0.7539], ["Al", 0.0956, 0.226, 0.9387], ["Al", 0.2261, 0.2108, 0.7384], ["Al", 0.377, 0.4491, 0.939], ["Ti", 0.0133, 0.1406, 0.8331], ["N", 0.1934, 0.866, 0.8385], ["O", 0.6842, 0.3615, 0.6502], ["O", 0.0569, 0.5993, 0.8123], ["Ti", 0.927, 0.6098, 0.7891], ["N", 0.6219, 0.2745, 0.7511], ["Ti", 0.4417, 0.8128, 0.7361], ["Ti", 0.3288, 0.0858, 0.8331], ["Ti", 0.1403, 0.5032, 0.9406], ["O", 0.2975, 0.5825, 0.8055], ["O", 0.6338, 0.5521, 0.8504], ["O", 0.6888, 0.1033, 0.7998], ["Al", 0.6712, 0.1453, 0.763], ["O", 0.6914, 0.1595, 0.6935], ["O", 0.2625, 0.693, 0.7511], ["O", 0.517, 0.5054, 0.9633], ["O", 0.4535, 0.8682, 0.8142], ["O", 0.0316, 0.2465, 0.8029], ["Al", 0.6609, 0.649, 0.942], ["Ti", 0.1779, 0.0317, 0.6741], ["Ti", 0.3012, 0.5443, 0.7687], ["O", 0.4925, 0.4856, 0.6493], ["O", 0.3198, 0.3964, 0.7515], ["O", 0.3295, 0.6512, 0.6496], ["O", 0.1049, 0.9403, 0.9005], ["Al", 0.4447, 0.1121, 0.731], ["N", 0.9619, 0.4882, 0.9536], ["O", 0.7027, 0.8186, 0.9599], ["N", 0.4909, 0.681, 0.7518], ["O", 0.8443, 0.013, 0.6971], ["Ti", 0.6613, 0.4949, 0.6717], ["O", 0.7911, 0.6318, 0.9655], ["N", 0.672, 0.8435, 0.6553], ["O", 0.1622, 0.3358, 0.6516], ["O", 0.3505, 0.021, 0.6997], ["Al", 0.6539, 0.9217, 0.8883], ["Ti", 0.2765, 0.7318, 0.8248], ["O", 0.5237, 0.4196, 0.7962], ["N", 0.8688, 0.7808, 0.8579], ["N", 0.312, 0.7372, 0.8636], ["N", 0.0031, 0.0013, 0.654], ["O", 0.7798, 0.8791, 0.752], ["O", 0.0871, 0.7982, 0.958], ["N", 0.9967, 0.3324, 0.6949], ["O", 0.0082, 0.3806, 0.8536], ["N", 0.9352, 0.585, 0.7479], ["Ti", 0.9127, 0.4586, 0.8409], ["O", 0.0028, 0.4827, 0.6504], ["O", 0.7939, 0.6651, 0.652], ["N", 0.8182, 0.665, 0.9129], ["O", 0.6193, 0.6542, 0.6959], ["O", 0.7875, 0.4597, 0.8091], ["Ti", 0.2695, 0.8712, 0.8765], ["Ti", 0.5076, 0.1613, 0.9408], ["Ti", 0.3011, 0.3095, 0.8774], ["Ti", 0.4743, 0.5244, 0.72], ["O", 0.3251, 0.1112, 0.9581], ["O", 0.4153, 0.0458, 0.8644], ["Al", 0.4797, 0.2671, 0.7753], ["Ti", 0.9906, 0.1727, 0.6728], ["Ti", 0.5723, 0.3799, 0.8299], ["O", 0.5854, 0.7696, 0.8651], ["O", 0.3159, 0.4796, 0.8712], ["N", 0.7154, 0.365, 0.8613], ["Al", 0.8624, 0.281, 0.9345], ["O", 0.6268, 0.3006, 0.9623], ["N", 0.0298, 0.3278, 0.9162], ["O", 0.3092, 0.689, 0.9595], ["O", 0.4901, 0.3809, 0.6996], ["O", 0.2195, 0.876, 0.6537], ["O", 0.9331, 0.7686, 0.7991], ["Al", 0.3761, 0.9186, 0.674], ["N", 0.7886, 0.4808, 0.6987], ["O", 0.1168, 0.2292, 0.8687], ["Al", 0.0229, 0.8585, 0.8308], ["Ti", 0.1371, 0.4893, 0.6763], ["N", 0.8423, 0.1679, 0.6509], ["Al", 0.8406, 0.8397, 0.6726], ["Al", 0.09, 0.5711, 0.7387], ["O", 0.4788, 0.1751, 0.8091], ["Al", 0.6815, 0.0151, 0.67], ["N", 0.3103, 0.1762, 0.6508], ["Al", 0.4172, 0.6628, 0.888], ["Al", 0.8395, 0.9855, 0.9449], ["Al", 0.0029, 0.26, 0.7665], ["Al", 0.397, 0.8435, 0.9378], ["O", 0.6707, 0.5699, 0.7503], ["O", 0.8356, 0.0083, 0.8356], ["N", 0.19, 0.1816, 0.6979], ["N", 0.2086, 0.3932, 0.9608], ["O", 0.5232, 0.9984, 0.6503], ["Ti", 0.6406, 0.9672, 0.8242], ["O", 0.8314, 0.1621, 0.7511], ["O", 0.7008, 0.1978, 0.9149], ["Ti", 0.3265, 0.3267, 0.6731], ["N", 0.0343, 0.0344, 0.9527], ["Ti", 0.9144, 0.8617, 0.8957], ["Ti", 0.79, 0.5793, 0.8753], ["Ti", 0.6668, 0.7195, 0.7687], ["Al", 0.1696, 0.9667, 0.9378], ["Al", 0.1257, 0.4085, 0.882], ["N", 0.859, 0.1507, 0.9591], ["O", 0.6469, 0.0448, 0.8635], ["O", 0.1004, 0.6211, 0.7016], ["Al", 0.874, 0.0379, 0.7346], ["O", 0.2314, 0.5786, 0.9067], ["N", 0.3939, 0.2664, 0.8497], ["Al", 0.9524, 0.6543, 0.7058], ["O", 0.499, 0.8334, 0.9099], ["O", 0.0474, 0.1464, 0.7482], ["O", 0.2973, 0.9077, 0.9199], ["O", 0.9592, 0.5955, 0.8677], ["O", 0.2747, 0.2905, 0.9186], ["Ti", 0.4862, 0.6956, 0.6735], ["Al", 0.9281, 0.6408, 0.945], ["O", 0.4919, 0.2241, 0.9056], ["O", 0.6571, 0.7729, 0.8075], ["Al", 0.7364, 0.4568, 0.7381]]}, "definitions": "The barrier for holes is the channel's valence edge less the insulator's, and that for electrons is the insulator's conduction edge less the channel's. By our own rule, the glass's valence edge passes over one filled level for every 20 anions, which in oxides usually puts it 0.2 to 0.7 eV under the highest, and with nitrogen can put it further. Its conduction edge passes over up to as many empty levels that are spread over fewer than ten atoms.", "run_times": ["r²SCAN and HSE06 on the channel's crystal (4 atoms): 11 s on 16 vCPUs (Intel Xeon).", "melt, quench and vibrations of the glass with PET-MAD, 6 runs (116 atoms): 3,328 to 3,561 s each on 4 vCPUs (AMD EPYC).", "r²SCAN relaxation of the glass in the DFT code, 6 runs (116 atoms): 139 to 421 s each on 16 vCPUs (AMD EPYC, Intel Xeon).", "levels of the glass in the DFT code, once with HSE06 and twice with dielectric-dependent PBE0, 6 runs (116 atoms): 267 to 682 s each on 16 vCPUs (AMD EPYC, Intel Xeon).", "melt and quench of the insulator on the channel with PET-MAD, 10 runs (302 atoms): 737 to 1,775 s each on 16 vCPUs (AMD EPYC, Intel Xeon).", "r²SCAN relaxation of the stack in the DFT code, 10 runs (392 atoms): 481 to 1,069 s each on 16 vCPUs (Intel Xeon)."]}